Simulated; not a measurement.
{"formula": "Sr3Y(BO3)3", "space_group": "R-3", "property": "Seebeck coefficient against doping and temperature", "of": {"carriers": "electrons"}, "method": {"name": "Boltzmann equation at a constant relaxation time, on r²SCAN's bands with spin–orbit coupling", "program": "The DFT code and BoltzTraP2 26.3.1", "known_error": "In our only tests with gaps over 1 eV in r²SCAN, on three oxides and TiCoSb, whose gaps reach 2.2 eV, it fell short of all 14 measured coefficients, typically by a third."}, "notes": ["BoltzTraP2 interpolated the bands from 87 k-points that symmetry leaves distinct, and misses further points near the edges by about 2 meV.", "Each mass is that of one parabolic band with as many electrons and the same conductivity or Seebeck coefficient.", "The values without an axis are for grains of all orientations side by side.", "While one sign of carrier conducts, the coefficient depends on how the relaxation time changes with energy, and not on its length. The second set of values has scattering in proportion to the density of states, which in doped crystals missed measurements by more, nearly always falling short, and sometimes had the wrong sign.", "The highest power factor is sought among the dopings of 10¹⁷ to 10²¹ per cm³ that give the coefficient the carriers' own sign, and leave the Fermi level within 0.5 eV of the gap.", "Doping only moves the Fermi level in the static crystal's bands, which is crude at 10²¹ per cm³. Phonon drag and polarons are left out, and whether the crystal can be so doped or so heated isn't calculated.", "The remaining notes are on the crystal's structure and ground state.", "The gap in r²SCAN is typically 20 to 30% too narrow, by our tests."], "structure": {"cell": {"a": 12.372, "c": 9.382}, "sites": [["Sr", "18f", 0.0418, 0.4647, 0.3132], ["Y", "3a", 0, 0, 0], ["Y", "3b", 0, 0, 0.5], ["B", "18f", 0.0561, 0.2013, 0.2378], ["O", "18f", 0.0068, 0.7408, 0.8072], ["O", "18f", 0.0465, 0.8797, 0.1443], ["O", "18f", 0.0584, 0.1763, 0.3816]], "relaxed_in": "r²SCAN", "starting_structure": "a calculated one from the Materials Project"}, "values": {"net_doping_per_cm3": [1e+18, 1e+19, 1e+20, 1e+21], "seebeck_coefficient_microvolt_per_K": {"300 K": [-419, -227, -77, -11], "600 K": [-510, -314, -136, -29], "900 K": [-564, -367, -180, -49]}, "seebeck_coefficient_with_scattering_by_density_of_states_microvolt_per_K": {"300 K": [-367, -180, -45, 30], "600 K": [-456, -261, -89, 37], "900 K": [-506, -309, -124, 26]}, "seebeck_coefficient_by_axis_microvolt_per_K": {"a": {"300 K": [-419, -227, -77, -8], "600 K": [-509, -313, -135, -25], "900 K": [-562, -365, -178, -46]}, "c": {"300 K": [-419, -228, -77, -18], "600 K": [-511, -315, -138, -37], "900 K": [-568, -371, -185, -56]}}, "conductivity_over_relaxation_time_1e18_per_ohm_m_s": {"300 K": [0.048, 0.48, 4.4, 24], "600 K": [0.045, 0.45, 4.2, 22], "900 K": [0.04, 0.4, 3.7, 19]}, "conductivity_over_relaxation_time_by_axis_1e18_per_ohm_m_s": {"a": {"300 K": [0.052, 0.51, 4.7, 24], "600 K": [0.048, 0.48, 4.4, 22], "900 K": [0.043, 0.42, 3.9, 19]}, "c": {"300 K": [0.042, 0.42, 3.9, 24], "600 K": [0.039, 0.39, 3.7, 22], "900 K": [0.036, 0.35, 3.3, 19]}}, "fermi_level_above_the_conduction_band_bottom_eV": {"300 K": [-0.06, 0.01, 0.13, 0.48], "600 K": [-0.18, -0.06, 0.11, 0.45], "900 K": [-0.32, -0.14, 0.07, 0.4]}, "conductivity_mass_in_electron_masses": {"300 K": [0.58, 0.59, 0.63, 1.2], "600 K": [0.62, 0.63, 0.67, 1.3], "900 K": [0.7, 0.7, 0.76, 1.5]}, "seebeck_mass_in_electron_masses": {"300 K": [0.56, 0.56, 0.57, 0.37], "600 K": [0.57, 0.57, 0.57, 0.48], "900 K": [0.58, 0.58, 0.58, 0.55]}, "highest_power_factor_over_relaxation_time_1e10_W_per_m_K2_s": {"300 K": 3.0, "600 K": 7.8, "900 K": 12}, "doping_at_that_power_factor_per_cm3": {"300 K": 3e+19, "600 K": 9e+19, "900 K": 1e+20}, "seebeck_coefficient_at_that_power_factor_microvolt_per_K": {"300 K": -137, "600 K": -146, "900 K": -158}, "gap_of_these_bands_eV": 5.35}, "ground_state": {"method": "r²SCAN", "program": "dft", "energy_above_hull_meV_per_atom": 7, "magnetic_order": "none"}, "notes_on_the_results": {"notes": ["The bands have a gap of 5.35 eV, against a gap of 5.35 eV without spin–orbit coupling.", "Within 0.3 eV of their bottom, the conduction bands have minima at Γ (one valley)."]}, "run_times": {"this_property": ["r²SCAN+SOC single point with band energies, 3 runs (32 atoms, 3×3×3 k-mesh): from 26 s (bands at 27 k-points) to 70 s (bands at 77 k-points) on 16 vCPUs (AMD EPYC), summing to 2.1 min.", "BoltzTraP2, band interpolation and Boltzmann transport (32 atoms, 21 bands, 87 irreducible k-points): 7 s on 4 vCPUs (AMD EPYC).", "BoltzTraP2, band interpolation and search for valleys (32 atoms, 21 bands, 87 irreducible k-points): 3 s on 4 vCPUs (AMD EPYC).", "Together these used 34 vCPU-minutes."]}}